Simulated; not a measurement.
{"formula": "BiSiTe3", "space_group": "P-31m", "property": "phonon spectrum", "method": {"name": "harmonic phonons by finite displacements in r²SCAN+rVV10", "program": "The DFT code for the forces and phonopy 4.13 for the interpolation, with our own scripts for the force constants and sums", "known_error": "In our tests of r²SCAN on insulators without moments, the highest optical frequency at Γ, without any longitudinal shift, was typically 1.3% from the measured one (91 crystals) and the entropy at 298 K 1.2% (62), with nine in ten within about 6 and 4%, but one soft polar mode was 30% too low."}, "notes": ["The force constants are from frozen waves at 4 distinct wavevectors, on a superlattice that is at least 14 Å across.", "The LO–TO splitting is from Born charges and ε∞ found by perturbation theory with r²SCAN.", "The sums over the modes are given whether or not the crystal survives to each temperature, and leave out anharmonicity and thermal expansion.", "An instability between the calculated wavevectors could be missed, as could a weak one to a uniform strain.", "The Debye temperature is that of a Debye spectrum with the same mean frequency, and can lie far from the usual one, which rests on the sound waves.", "The dispersion's lines are in the reciprocal axes of the conventional cell, and run from Γ up to the wave that doubles the primitive cell. A point with * is interpolated, which is least sure for the lowest branches, and can make a real mode imaginary. At ζ = 0 the longitudinal modes have their shift for that direction.", "The vibrations are calculated without spin–orbit coupling, which can shift them with such heavy atoms.", "The remaining notes are on the crystal's structure and ground state.", "The ground state's two gaps alone don't show whether spin–orbit coupling has inverted the bands.", "Without spin–orbit coupling, the gap in r²SCAN+rVV10 of a compound of Pb, Bi or Po can be far wider than the real one, as it is in PbTe and Bi₂Te₃.", "With spin–orbit coupling a gap in r²SCAN+rVV10 is usually too narrow, unless the bands are inverted, so it needn't be nearer the real one than the gap without."], "structure": {"cell": {"a": 7.294, "c": 7.306}, "sites": [["Bi", "2c", "1/3", "2/3", 0], ["Si", "2e", 0, 0, 0.1584], ["Te", "6k", 0.3265, 0, 0.2725]], "relaxed_in": "r²SCAN+rVV10", "starting_structure": "a calculated one, made by putting other elements into a structure from the Materials Project or the Crystallography Open Database and relaxing it with the learned potential PET-OMat"}, "values": {"has_imaginary_modes": false, "highest_frequency_cm-1": 496, "optical_frequencies_at_gamma_cm-1": [26, 62, 62, 69, 70, 70, 74, 79, 79, 82, 82, 92, 92, 92, 106, 106, 107, 107, 112, 138, 140, 240, 342, 342, 345, 345, 496], "frequencies_at_zone_boundary_cm-1": {"A": [16, 16, 31, 31, 64, 64, 73, 73, 77, 80, 81, 81, 88, 88, 89, 101, 101, 104, 104, 106, 106, 107, 139, 145, 240, 340, 340, 344, 344, 494], "M": [28, 28, 40, 46, 46, 59, 61, 65, 69, 76, 83, 87, 88, 91, 97, 98, 99, 104, 106, 108, 118, 119, 120, 140, 242, 342, 343, 352, 353, 495], "L": [29, 32, 40, 42, 46, 55, 58, 61, 70, 74, 74, 85, 94, 95, 98, 99, 99, 105, 106, 109, 112, 113, 123, 138, 243, 343, 345, 350, 355, 495]}, "dispersion_cm-1": {"(ζ, 0, 0)": {"ζ = 0": [0, 0, 0, 26, 62, 62, 69, 70, 70, 74, 79, 82, 82, 92, 92, 92, 105, 106, 106, 107, 112, 116, 138, 140, 239, 342, 342, 345, 354, 496], "ζ = 1/4*": [12, 25, 32, 38, 54, 56, 62, 67, 71, 78, 80, 82, 87, 91, 95, 99, 102, 102, 108, 109, 112, 117, 130, 140, 240, 343, 344, 347, 353, 495], "ζ = 1/2": [28, 28, 40, 46, 46, 59, 61, 65, 69, 76, 83, 87, 88, 91, 97, 98, 99, 104, 106, 108, 118, 119, 120, 140, 242, 342, 343, 352, 353, 495]}, "(ζ, ζ, 0)": {"ζ = 0": [0, 0, 0, 26, 62, 62, 69, 70, 70, 74, 79, 82, 82, 92, 92, 92, 105, 106, 106, 107, 112, 116, 138, 140, 239, 342, 342, 345, 354, 496], "ζ = 1/3*": [35, 35, 35, 47, 47, 53, 66, 66, 73, 79, 81, 81, 87, 87, 89, 100, 100, 106, 106, 113, 118, 118, 120, 140, 243, 347, 347, 349, 349, 494], "ζ = 1/2": [28, 28, 40, 46, 46, 59, 61, 65, 69, 76, 83, 87, 88, 91, 97, 98, 99, 104, 106, 108, 118, 119, 120, 140, 242, 342, 343, 352, 353, 495]}, "(0, 0, ζ)": {"ζ = 0": [0, 0, 0, 26, 62, 62, 69, 70, 70, 75, 79, 79, 82, 82, 92, 92, 92, 106, 106, 107, 107, 112, 140, 143, 239, 342, 342, 345, 345, 496], "ζ = 1/4*": [12, 12, 21, 29, 63, 63, 71, 71, 73, 77, 80, 80, 85, 85, 91, 96, 96, 105, 105, 107, 107, 109, 139, 144, 240, 341, 341, 344, 344, 495], "ζ = 1/2": [16, 16, 31, 31, 64, 64, 73, 73, 77, 80, 81, 81, 88, 88, 89, 101, 101, 104, 104, 106, 106, 107, 139, 145, 240, 340, 340, 344, 344, 494]}}, "density_of_states": {"bin_width_cm-1": 25, "percent_of_modes": [2, 13, 16, 24, 21, 5, 0, 0, 0, 3, 0, 0, 0, 10, 4, 0, 0, 0, 0, 3]}, "mean_frequency_cm-1": 136, "mean_frequency_by_element_cm-1": {"Bi": 70, "Si": 326, "Te": 95}, "debye_temperature_of_the_mean_frequency_K": 261, "widest_gap_cm-1": 139, "branch_groups": [{"branches": 24, "range_cm-1": [0, 145], "kinetic_energy_percent": {"Te": 72, "Bi": 25}}, {"branches": 1, "range_cm-1": [239, 244], "kinetic_energy_percent": {"Si": 74, "Te": 25}}, {"branches": 4, "range_cm-1": [340, 355], "kinetic_energy_percent": {"Si": 89, "Te": 11}}, {"branches": 1, "range_cm-1": [494, 496], "kinetic_energy_percent": {"Si": 99}}], "zero_point_energy_meV_per_atom": 25.3, "vibrational_free_energy_meV_per_atom": {"50 K": 24, "100 K": 16, "200 K": -13, "298 K": -53, "600 K": -219, "1000 K": -498}, "vibrational_entropy_J_per_K_mol_atoms": {"50 K": 9.1, "100 K": 20.1, "200 K": 34.4, "298 K": 43.6, "600 K": 60.5, "1000 K": 73.1}, "isochoric_heat_capacity_J_per_K_mol_atoms": {"50 K": 12.8, "100 K": 18.5, "200 K": 22.3, "298 K": 23.6, "600 K": 24.6, "1000 K": 24.8}, "isochoric_specific_heat_at_298_K_J_per_g_K": 0.19, "mean_on_site_force_constant_N_per_m": {"Bi": 76, "Si": 198, "Te": 89}, "rms_displacement_along_one_axis_at_298_K_Å": {"Bi": 0.136, "Si": 0.121, "Te": 0.129}, "rms_displacement_along_one_axis_at_0_K_Å": {"Bi": 0.039, "Si": 0.052, "Te": 0.043}, "rms_displacement_by_axis_at_298_K_Å": {"Bi": {"c": 0.161, "perpendicular to c": 0.122}, "Si": {"c": 0.131, "perpendicular to c": 0.116}, "Te": {"c": 0.136, "perpendicular to c": 0.126}}}, "ground_state": {"method": "r²SCAN+rVV10", "program": "dft", "energy_above_hull_meV_per_atom": 0, "magnetic_order": "none"}, "notes_on_the_results": {"notes": ["The optical frequencies at Γ are without the shift of the longitudinal modes, which takes none above the highest.", "The zone's boundary is listed only where a wave doubles the cell. The softest mode there has 56% of its kinetic energy on Te and 40% on Bi, and moves the atoms mostly perpendicular to c."]}, "run_times": {"this_property": ["r²SCAN+rVV10 single point (10 atoms, 96 k-points): 17 s on 4 vCPUs (AMD EPYC).", "r²SCAN+rVV10 single point, 30 runs: from 11 s (10 atoms, 96 k-points) to 43 s (20 atoms, 48 k-points) on 16 vCPUs (AMD EPYC), summing to 14 min.", "r²SCAN DFPT permittivity and Born charges with their ground state (10 atoms, 81 k-points, 375-point k-mesh for the density and further k-points of its own for the field's response): 6.7 min on 4 vCPUs (Intel Xeon 6975P-C).", "phonopy, phonon spectrum and thermal properties from given force constants (10 atoms): 2 s on 4 vCPUs (Intel Xeon).", "phonopy, phonon density of states from given force constants (10 atoms): 2 s on 4 vCPUs (Intel Xeon).", "phonopy, phonon dispersion from given force constants (10 atoms): 1 s on 4 vCPUs (Intel Xeon).", "Together these used 4.2 vCPU-hours."]}}